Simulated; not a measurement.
{"formula": "ScCo4Al", "space_group": "F-43m", "property": "orbital make-up of the electronic states", "method": {"name": "r²SCAN, with Löwdin's projections of the states", "program": "our DFT code", "known_error": "In our tests on 61 crystals, our DFT code and VASP agreed within 0.05 eV on a centre and 1 point on a share nine times in ten, but another choice of orbitals often changes a share by 10 to 60% of itself, and typically moves a centre by 0.1 eV, or by 0.3 for an early metal's d and 0.7 for a metal's p."}, "notes": ["Our DFT code projects the states on free atoms' orbitals, made orthogonal by Löwdin's method, and our own script averages over energy, so counts and shares are approximate.", "A shell's centre is the mean energy of the middle 80% of its filled states, over all its element's atoms, and its marks are the means around their 10% and 90% points. Its count includes its share of the bonds, so a formally empty shell has one too.", "Energies are from the Fermi level, and states are counted down to −12 eV, or −17 for Sc 3d and Al 3p. A shell may have gaps between its marks, so its centre is a mean and needn't be a level. Weight in a distant band can pull a mark far out, and the centre too.", "Densities of states are of both spins, and are converged to about 5%, except beside narrow peaks and in dips. Those at the Fermi level are averaged over about 0.1 eV, so beside a steep edge they take in its tail.", "The rest of the states lies in shells that aren't named, such as most elements' outer s, or in no orbital, as between the atoms. Most metals' empty p shells aren't projected on, so their neighbours' counts and shares take in part of that weight.", "The d shell of Sc is wide enough to take in part of the neighbours' states, so its weight in the filled states and at the Fermi level can be too high.", "The remaining notes are on the crystal's structure and ground state.", "r²SCAN puts the magnetic metals Cr, Fe and Co too low in energy beside many of their compounds, so one that has been made can seem unstable, most of all where that element is among its competing phases.", "r²SCAN can give a metal moments that are too large, or that the real one lacks, and can choose the wrong order."], "structure": {"cell": {"a": 6.767}, "sites": [["Sc", "4a", 0, 0, 0], ["Co", "16e", 0.625, 0.625, 0.625], ["Al", "4c", 0.25, 0.25, 0.25]], "relaxed_in": "r²SCAN", "starting_structure": "a calculated one from the Alexandria database"}, "values": {"filled_shells": {"Sc 3d": {"electrons_per_atom": 2.1, "centre_eV": -2.46, "lower_mark_eV": -5.3, "upper_mark_eV": -0.5}, "Co 3d": {"electrons_per_atom": 7.8, "centre_eV": -2.75, "lower_mark_eV": -4.6, "upper_mark_eV": -1.0}, "Al 3p": {"electrons_per_atom": 2.6, "centre_eV": -3.58, "lower_mark_eV": -6.1, "upper_mark_eV": -0.7}}, "states_at_the_fermi_level_per_eV_per_atom": 1.08, "mean_states_per_eV_per_atom_in_ranges_from_the_fermi_level": {"−1.5 to 0 eV": 0.78, "−0.3 to 0 eV": 0.86, "0 to 0.3 eV": 1.1, "0 to 1.5 eV": 0.85}, "shares_at_the_fermi_level_percent": {"Co 3d": 85, "Sc 3d": 5, "Al 3p": 5, "the rest": 5}, "states_at_the_fermi_level_per_eV_per_atom_of_its_element": {"Sc 3d": 0.34, "Co 3d": 1.38, "Al 3p": 0.32}}, "ground_state": {"method": "r²SCAN", "program": "our DFT code", "energy_above_hull_meV_per_atom": 53, "magnetic_order": "ferromagnetic"}, "notes_on_the_results": {"notes": ["Within 1.5 eV of the Fermi level the density of states, per eV and atom and averaged over about 0.1 eV, is highest (1.23) at the lower end of that range. Within 1.5 eV of the Fermi level it is lowest (0.37) at +1.30 eV."]}, "run_times": {"this_property": ["Our DFT code, r²SCAN single point with density of states (6 atoms, 9×9×9 k-mesh, 17×17×17 k-mesh for the density of states, spin-polarised): 62 s on 4 vCPUs (AMD EPYC)."]}}